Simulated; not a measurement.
{"formula": "Fe5Co3", "space_group": "Im-3m", "property": "relaxed structure and formation energy", "method": {"name": "r²SCAN", "program": "dft", "known_error": "On magnetic metals in our tests, it missed measured formation enthalpies by 0.08 eV per atom and volumes by 2% on average. Its competing phases and elements may have used one too. Put on one zero, their energies agreed within 0.13 meV per atom in nine of ten, but about one magnetic run in fifty ended in another state."}, "notes": ["A learned potential took the relaxation's first steps, and DFT finished it. No distortion of lower symmetry was looked for, except any that an order of spins or orbitals brings, so the crystal may be unstable against one.", "The hull is built from a list of measured and predicted phases of these elements, in the same method. Most of those were relaxed by a learned potential and then loosely by DFT, which in a few left the potential's cell as it was.", "In our tests the cohesive energies of 22 transition metals missed by 0.4 eV per atom on average, and a compound carries its elements' errors in proportion.", "The states at the Fermi level are averaged over about 0.1 eV.", "A label such as Fe1 counts that element's sites, in the structure's order.", "The formation energy is relative to ferromagnetic bcc Fe and ferromagnetic fcc Co (lower in r²SCAN than its usual form).", "Our list of phases has no other structure of this formula, so none was compared.", "The relaxed crystal is itself among the listed phases, one from the Materials Project.", "r²SCAN puts the magnetic metals Cr, Fe and Co too low in energy beside many of their compounds, so one that has been made can seem unstable, most of all where that element is among its competing phases. In our tests, the formation energies of CoSb, Co₂P, Zr₂Co, HfCo₂, FeGe, FeSi and Cr₃Si lay about 0.1 to 0.2 eV per atom above measured ones, but those of Pt's alloys with Cr or Fe (CrPt₃, FePt, FePt₃ and Fe₃Pt) lay about as far below.", "r²SCAN can give a metal moments that are too large, or that the real one lacks, and can choose the wrong order."], "values": {"formation_energy_eV_per_atom": -0.182, "energy_above_hull_meV_per_atom": 0, "cohesive_energy_eV_per_atom": 4.87, "band_gap_eV": 0.0, "states_at_fermi_level_per_eV_per_atom": 0.24, "unenhanced_sommerfeld_coefficient_mJ_per_K2_per_mol_of_atoms": 0.57, "density_g_per_cm3": 8.3, "volume_Å3_per_atom": 11.41, "magnetic_order": "ferromagnetic", "kind_of_order_is_decided_in_this_method": true, "net_moment_μB_per_formula_unit": 19.03, "dimensions_of_bonding": 3, "is_polar": false, "nearest_neighbours_Å": {"Fe–Co": 2.46, "Fe–Fe": 2.46}, "neighbours": {"Fe1": "8 Fe at 2.46 Å and 6 Co at 2.84 Å", "Fe2": "8 Fe (2 at 2.46 and 6 at 2.84 Å) and 6 Co at 2.46 Å", "Co": "10 Fe (8 at 2.46 and 2 at 2.84 Å) and 4 Co at 2.84 Å"}, "lowest_mixture_of_other_formulas": [{"formula": "Fe9Co7", "space_group": "Pm-3m", "share_of_atoms": 0.588, "formation_energy_eV_per_atom": -0.205, "structure_is_from": "the Materials Project"}, {"formula": "Fe5Co2", "space_group": "R-3m", "share_of_atoms": 0.412, "formation_energy_eV_per_atom": -0.146, "structure_is_from": "Alexandria"}], "energy_above_that_mixture_meV_per_atom": -1}, "structure": {"cell": {"a": 5.672}, "sites": [["Fe", "2a", 0, 0, 0], ["Fe", "8c", 0.25, 0.25, 0.25], ["Co", "6b", 0, 0.5, 0.5]], "relaxed_in": "r²SCAN", "before_relaxation": {"source": "a calculated one from the Materials Project", "space_group": "Im-3m", "cell": {"a": 5.542}, "sites": [["Fe", "2a", 0, 0, 0], ["Fe", "8c", 0.25, 0.25, 0.25], ["Co", "6b", 0, 0.5, 0.5]]}}, "run_times": {"relaxation_and_ground_state": ["The learned potential PET-OMat, first guess at the structure, which DFT may not use (8 atoms): 11 s on 4 vCPUs (AMD EPYC).", "r²SCAN single point, 12 runs: from 5 s to 64 s (both of those: 8 atoms, 8×8×8 k-mesh, spin-polarised, light settings) on 4 vCPUs, summing to 3.7 min.", "r²SCAN single point (16 atoms, 256 k-points, spin-polarised, light settings): 9 s on 16 vCPUs (AMD EPYC).", "r²SCAN relaxation, 2 runs (spin-polarised): 3 s (8 atoms, 8×8×8 k-mesh, 5 steps) and 5 s (16 atoms, 240 k-points, 7 steps) on one H100 GPU.", "r²SCAN relaxation, 2 runs (8 atoms, spin-polarised, 5 steps): 23 s (8×8×8 k-mesh) and 66 s (432 k-points) on 4 vCPUs (Intel Xeon).", "r²SCAN relaxation (8 atoms, 8×8×8 k-mesh, spin-polarised, 7 steps): 12 s on 16 vCPUs (AMD EPYC).", "r²SCAN single point, 2 runs (8 atoms, 8×8×8 k-mesh, spin-polarised, light settings): 63 s to 3.4 min each on 4 vCPUs.", "r²SCAN single point with band energies (8 atoms, 10×10×10 k-mesh, bands at 95 k-points, spin-polarised): 13 s on 4 vCPUs (AMD EPYC 9R45).", "Together these used 46 vCPU-minutes and 8 s of an H100."]}}